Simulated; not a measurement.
{"formula": "Sn6P2TeSe3", "space_group": "C2/m", "property": "optical response and colour of a metal", "method": {"name": "r²SCAN+rVV10", "program": "dft", "known_error": "In our tests on 21 metals, its reflectance near 633 nm missed the measured one by 4 percentage points in the median, but by 19 to 28 in copper, TiN and AuAl₂, and in an earlier test by 38 in VN."}, "notes": ["The spectrum is that of independent particles, without local fields or spin–orbit coupling. The free electrons' damping isn't calculated, but taken as 0.1 eV. The transitions between bands are smeared by 0.1 eV, and their lifetimes, which would smooth peaks and dips, are left out.", "A reflectance is a flat surface's at normal incidence, and the colour is that of its mirror reflection in daylight. They and ε are means over polarisations. The film is free-standing and has that mean ε, and the sunlight is AM1.5G. The sphere is far smaller than the wavelength, and a value for a range is a mean over photon energy.", "The lowest plasmon is taken as the first energy at which ε₁ rises through zero with an ε₂ under 2, or under 5 if that zero is sharp. The strongest peak of energy loss can lie far higher."], "values": {"unscreened_plasma_energy_of_free_electrons_eV": 4.48, "least_unscreened_plasma_energy_over_polarisations_eV": 4.08, "polarisation_of_plasmon_and_onset": "in the direction in which the crystal conducts best", "lowest_plasmon_eV": 0.99, "interband_onset_eV": null, "width_of_clear_window_above_plasmon_eV": 0.0, "reflectance_percent": {"450 nm": 66, "550 nm": 70, "633 nm": 68, "650 nm": 67}, "permittivity_at_633_nm": {"ε1": 6.6, "ε2": 58}, "interband_ε2": {"0.5 eV": 20, "0.75 eV": 4.4, "1 eV": 1.8, "1.25 eV": 6.5, "1.5 eV": 26, "2 eV": 57, "3 eV": 19, "5 eV": 4.2}, "colour_CIELAB": {"L*": 87, "a*": -2, "b*": 2, "C*": 3}, "sunlight_absorbed_by_an_opaque_piece_percent": 38, "daylight_through_a_10_nm_film_percent": 8, "width_of_hyperbolic_range_eV": 0.0, "absorption_of_a_small_sphere_in_water_um2_per_um3": {"400 to 700 nm": 8.5, "700 to 1350 nm": 2.9}, "mean_interband_ε2_from_800_to_2500_nm": 8.8}, "structure": {"cell": {"a": 18.217, "b": 4.131, "c": 8.362, "beta": 103.44}, "sites": [["Sn", "4i", 0.1752, 0, 0.1044], ["Sn", "4i", 0.1754, 0, 0.5717], ["Sn", "4i", 0.4903, 0, 0.7315], ["P", "4i", 0.3318, 0, 0.6642], ["Te", "2a", 0, 0, 0], ["Se", "2c", 0, 0, 0.5], ["Se", "4i", 0.335, 0, 0.167]], "relaxed_in": "r²SCAN+rVV10", "starting_structure": "a calculated one from the Alexandria database"}, "ground_state": {"method": "r²SCAN+rVV10", "program": "dft", "energy_above_hull_meV_per_atom": 83, "magnetic_order": "none"}, "notes_on_the_results": {"notes": ["The free electrons' plasma energy is 4.48 eV (4.7 along b, 4.6 at 4° from c and 4.1 nearly perpendicular to the bc plane). The plasmon is given for light polarised in the direction in which the crystal conducts best. With the transitions between bands, the lowest plasmon lies at 0.99 eV, where that polarisation's ε₁ rises through zero and ε₂, with the free electrons' part, is 3.6. With such a loss a zero counts only if its width is under a fifth of its energy, and this one's width is 0.07 eV, which depends on the assumed damping.", "Up to 8 eV, the mean ε₂ of the transitions between bands has local peaks of 58 at 1.9 eV and 4.6 at 7.1 eV. For light polarised in the direction in which the crystal conducts best, the ε₂ of the transitions between bands is already over 1 at 0.3 eV, the lowest energy that is looked at, so no onset is given. It is over 1 at the plasmon, so no clear window, in which it would stay under 1, opens there.", "Between 0.5 and 5 eV, a small sphere of it in water absorbs with its most prominent peak at 0.95 eV, where its cross-section for each volume is 15 μm² per μm³ and ε is −4.3 + 4.0i for the polarisation that absorbs most. By 5 eV that cross-section has risen further, to 120. The sphere's plasmon needs ε₁ near −3.5 and a small ε₂.", "From 0.91 eV to 0.99 eV, ε₁ is negative for one polarisation and positive for another, and that is the widest of several such stretches. But to count as hyperbolic it has to be larger in size than ε₂ in both, and no such range is 0.05 eV wide. Within that stretch it comes nearest at 0.95 eV, where ε is −4.3 + 4.0i along b and 4.1 + 4.0i at 6° from a."]}, "run_times": {"this_property": ["r²SCAN+rVV10 single point with independent-particle optics (12 atoms, 240 k-points, 120-point k-mesh for the optics, 165 bands, k·p interpolation between the k-points): 85 s on 16 vCPUs (Intel Xeon)."]}}